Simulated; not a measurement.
{"formula": "CaSc3Pt8", "space_group": "R3m", "property": "relaxed structure and formation energy", "method": {"name": "r²SCAN", "program": "dft", "known_error": "On alloys and other crystals with few anions or none in our tests, it missed measured formation enthalpies by 0.05 eV per atom and volumes by 1.5% on average. Its competing phases and elements may have used any of our builds. Put on one zero, their energies agreed within 0.13 meV per atom in nine of ten, but about one magnetic run in fifty ended in another state."}, "notes": ["The values with spin–orbit coupling rest on a further run, with no atom moved. All the others leave it out.", "The hull is built from a list of measured and predicted phases of these elements, in the same method. Most of those were relaxed by a learned potential and then loosely by DFT, which in a few left the potential's cell as it was.", "In our tests the cohesive energies of 22 transition metals missed by 0.4 eV per atom on average, and a compound carries its elements' errors in proportion.", "The states at the Fermi level are averaged over about 0.1 eV.", "A label such as Sc1 counts that element's sites, in the structure's order.", "The formation energy is relative to fcc Ca, hcp Sc (ferromagnetic in r²SCAN, unlike the real metal; the moments lower that metal by about 40 meV per Sc atom) and fcc Pt.", "Our list of phases has no other structure of this formula, so none was compared."], "values": {"formation_energy_eV_per_atom": -0.999, "energy_above_hull_meV_per_atom": 171, "cohesive_energy_eV_per_atom": 5.97, "band_gap_eV": 0.0, "states_at_fermi_level_per_eV_per_atom": 0.6, "unenhanced_sommerfeld_coefficient_mJ_per_K2_per_mol_of_atoms": 1.42, "density_g_per_cm3": 13.58, "volume_Å3_per_atom": 17.68, "magnetic_order": "none", "formation_energy_with_spin_orbit_eV_per_atom": -0.991, "band_gap_with_spin_orbit_eV": 0.0, "states_at_fermi_level_with_spin_orbit_per_eV_per_atom": 0.63, "dimensions_of_bonding": 3, "is_polar": true, "nearest_neighbours_Å": {"Pt–Pt": 2.63, "Sc–Pt": 3.04, "Ca–Pt": 3.11}, "neighbours": {"Ca": "12 Pt (3 at 3.11, 6 at 3.14 and 3 at 3.15 Å) and 4 Sc (3 at 3.28 and 1 at 3.30 Å)", "Sc1": "12 Pt (3 at 3.04, 3 at 3.11 and 6 at 3.12 Å), 3 Sc at 3.24 Å and 1 Ca at 3.30 Å", "Sc2": "12 Pt (3 at 3.08, 6 at 3.09 and 3 at 3.12 Å) and 4 Sc (1 at 3.16 and 3 at 3.24 Å)", "Sc3": "12 Pt (6 at 3.09, 3 at 3.13 and 3 at 3.23 Å), 1 Sc at 3.16 Å and 3 Ca at 3.28 Å", "Pt1": "6 Pt at 2.68 Å, 3 Ca at 3.11 Å and 3 Sc at 3.13 Å [icosahedron]", "Pt2": "6 Pt at 2.63 Å and 6 Sc (3 at 3.11 and 3 at 3.12 Å) [icosahedron]", "Pt3": "6 Pt at 2.63 to 2.68 Å, 4 Sc (1 at 3.08, 2 at 3.12 and 1 at 3.23 Å) and 2 Ca at 3.14 Å [icosahedron]", "Pt4": "6 Pt at 2.63 to 2.68 Å, 5 Sc (1 at 3.04 and 4 at 3.09 Å) and 1 Ca at 3.15 Å [icosahedron]"}, "lowest_mixture_of_other_formulas": [{"formula": "ScPt2", "space_group": "I4_1/amd", "share_of_atoms": 0.75, "formation_energy_eV_per_atom": -1.218, "structure_is_from": "Alexandria"}, {"formula": "CaPt2", "space_group": "Fd-3m", "share_of_atoms": 0.25, "formation_energy_eV_per_atom": -1.024, "structure_is_from": "the Materials Project"}], "energy_above_that_mixture_meV_per_atom": 171}, "structure": {"cell": {"a": 5.313, "c": 26.033}, "sites": [["Ca", "3a", 0, 0, 0], ["Sc", "3a", 0, 0, 0.1268], ["Sc", "3a", 0, 0, 0.5001], ["Sc", "3a", 0, 0, 0.6216], ["Pt", "3a", 0, 0, 0.3126], ["Pt", "3a", 0, 0, 0.8125], ["Pt", "9b", 0.1657, 0.8343, 0.3974], ["Pt", "9b", 0.1677, 0.8323, 0.8944]], "relaxed_in": "r²SCAN", "before_relaxation": {"source": "a guess, made by putting other elements into a known structure and scaling its cell", "space_group": "R3m", "cell": {"a": 5.259, "c": 25.831}, "sites": [["Ca", "3a", 0, 0, 0], ["Sc", "3a", 0, 0, 0.1236], ["Sc", "3a", 0, 0, 0.5024], ["Sc", "3a", 0, 0, 0.6289], ["Pt", "3a", 0, 0, 0.3141], ["Pt", "3a", 0, 0, 0.8138], ["Pt", "9b", 0.1661, 0.8339, 0.3969], ["Pt", "9b", 0.1666, 0.8334, 0.8973]]}}, "notes_on_the_results": {"notes": ["DFT reaches this structure both by itself and after a learned potential has taken the relaxation's first steps. No distortion of lower symmetry was looked for, except any that an order of spins or orbitals brings, so the crystal may be unstable against one.", "No lower state came from starting with parallel or opposed spins."]}, "run_times": {"relaxation_and_ground_state": ["The learned potential PET-MAD, first guess at the structure, which DFT may not use (12 atoms): 15 s on 4 vCPUs (AMD EPYC).", "r²SCAN single point, 10 runs (12 atoms): from 20 s (196 k-points, light settings) to 52 s (196 k-points, spin-polarised, light settings) on 4 vCPUs (Intel Xeon), summing to 6.5 min.", "r²SCAN single point, 2 runs (24 atoms, 98 k-points, spin-polarised, light settings): 32 to 42 s each on 16 vCPUs (Intel Xeon).", "r²SCAN relaxation (12 atoms, 196 k-points, 5 steps): 12 s on 16 vCPUs (AMD EPYC).", "r²SCAN relaxation (12 atoms, 108 k-points, 5 steps): 31 s on 4 vCPUs (Intel Xeon).", "r²SCAN single point with band energies (12 atoms, 256 k-points, bands at 150 k-points): 27 s on 16 vCPUs (Intel Xeon).", "r²SCAN single point with density of states (12 atoms, 108 k-points, 864-point k-mesh for the density of states): 15 s on 16 vCPUs (Intel Xeon).", "r²SCAN+SOC single point with density of states (12 atoms, 108 k-points, 864-point k-mesh for the density of states): 1.7 min on 16 vCPUs (Intel Xeon).", "Together these used 91 vCPU-minutes."]}}